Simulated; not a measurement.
{"formula": "CH5FO4PSc", "space_group": "P2_12_12_1", "property": "piezoelectric response", "method": {"name": "r²SCAN+rVV10, from the Berry phases and stresses of strained cells, the Born charges and the vibrations at Γ, at 0 K, with the response to a field in r²SCAN", "program": "dft", "known_error": "In our tests of r²SCAN on three crystals like wurtzite, d₃₃ was 2 to 20% from the measured one, and a soft crystal's coefficients, or those whose electrons' and atoms' parts largely cancel, can be much further off."}, "notes": ["The H nuclei's zero-point motion is left out, and can change the response greatly where a hydrogen bond is short or a group of atoms turns easily.", "The coefficients are the independent ones of one domain, in Voigt's notation, with x along a and y in the plane of a and b. e is for a held strain, and d for a free crystal. Both change sign in the inverted crystal.", "The remaining notes are on the crystal's structure and ground state.", "The gap in r²SCAN+rVV10 is typically 20 to 30% too narrow, by our tests."], "values": {"largest_longitudinal_e_C_per_m2": 0.12, "largest_longitudinal_d_pC_per_N": 2.2, "largest_shear_d_pC_per_N": 6.0, "size_of_hydrostatic_d_pC_per_N": 0.0, "largest_longitudinal_g_mV_m_per_N": 38.1, "largest_thickness_coupling_k2_percent": 0.3, "largest_shear_thickness_coupling_k2_percent": 1.2, "largest_clamped_film_e31f_C_per_m2": 0.14, "largest_harvesting_figure_GPa": 0.38, "e_C_per_m2": {"e14": -0.06, "e25": -0.14, "e36": -0.11}, "d_pC_per_N": {"d14": -1.3, "d25": -6.0, "d36": -4.0}, "elastic_constants_GPa": {"C11": 74.3, "C12": -1.2, "C13": -15.9, "C22": 61.4, "C23": 31.7, "C33": 56.8, "C44": 44.0, "C55": 23.8, "C66": 26.5}}, "structure": {"cell": {"a": 7.41, "b": 8.061, "c": 8.557}, "sites": [["Sc", "4a", 0.1358, 0.2427, 0.482], ["H", "4a", 0.0311, 0.0176, 0.2425], ["H", "4a", 0.0548, 0.1864, 0.9329], ["H", "4a", 0.1823, 0.3161, 0.0606], ["H", "4a", 0.2131, 0.7789, 0.3965], ["H", "4a", 0.2413, 0.0343, 0.2175], ["C", "4a", 0.1628, 0.2782, 0.9393], ["P", "4a", 0.1098, 0.4554, 0.8235], ["O", "4a", 0.0631, 0.0356, 0.611], ["O", "4a", 0.0733, 0.4036, 0.6549], ["O", "4a", 0.1383, 0.0752, 0.2789], ["O", "4a", 0.2293, 0.4243, 0.3329], ["F", "4a", 0.121, 0.7819, 0.0873]], "relaxed_in": "r²SCAN+rVV10", "starting_structure": "a measured one from the Crystallography Open Database"}, "ground_state": {"method": "r²SCAN+rVV10", "program": "dft", "energy_above_hull_meV_per_atom": 32, "magnetic_order": "none"}, "notes_on_the_results": {"notes": ["The longitudinal e is largest in size along (x, y, z) = (0.58, 0.58, 0.58), at −0.12 C/m². Of that, +0.08 comes from the electrons with the atoms held, and −0.20 from the atoms' shifts.", "A plate's most nearly longitudinal thickness vibration has a coupling k² of up to 0.3%, with the plate's normal along (x, y, z) = (0.69, 0.50, 0.53). Along it, the static permittivity with the cell held is 6.6, and the stiffness against stretching is 62 GPa. A shear thickness vibration's k² is up to 1.2%, with the normal along (x, y, z) = (0.00, 0.69, 0.72). Its motion is along (x, y, z) = (1.00, 0.00, 0.00), with an e of 0.12 C/m² in size and a stiffness at zero field of 25.1 GPa. The static permittivity along that normal is 5.8.", "In a film that its substrate holds in the plane, the transverse coefficient e₃₁,f, which is the charge on its faces for a stretch in the plane, is up to 0.14 C/m² in size, with the film's normal along b. With that normal, e₃₁,f is −0.14 C/m² for a stretch along (x, y, z) = (0.71, 0.00, 0.71), against +0.14 for one across that. Of the −0.14, +0.10 comes from the electrons with the atoms held, and −0.24 from the atoms' shifts. The harvesting figure e₃₁,f²/ε is up to 0.38 GPa, with the normal along b, where the film's relative permittivity is 6.0.", "In size, the largest longitudinal d is 2.2 pC/N, along (x, y, z) = (0.58, 0.58, 0.58). The largest voltage coefficient g of a plate with electrodes on its faces, which is d over the free crystal's permittivity, both along its normal, is 38.1 mV m/N, along (x, y, z) = (0.55, 0.59, 0.60). The largest shear coefficient of any cut is 6.0 pC/N in size, with the field along b, and the shear in the plane normal to the field. The crystal isn't polar, so an equal pressure on all sides gives no polarisation."]}, "run_times": {"this_property": ["r²SCAN+rVV10 finite-difference Γ-point phonons with their ground state (52 atoms, 3×3×3 k-mesh): 17 min on 16 vCPUs (Intel Xeon).", "r²SCAN DFPT permittivity and Born charges with their ground state (52 atoms, 3×3×3 k-mesh, further k-points of its own for the field's response): 43 s on 16 vCPUs (Intel Xeon).", "r²SCAN+rVV10 single point with Berry-phase polarisation, 7 runs (52 atoms, 36 k-points): 13 to 28 s each on 16 vCPUs (Intel Xeon), summing to 2.8 min.", "Together these used 5.4 vCPU-hours."]}}